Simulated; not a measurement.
{"formula": "AgPdAuF6", "space_group": "P4_2nm", "property": "Seebeck coefficient against doping and temperature", "of": {"carriers": "holes"}, "method": {"name": "Boltzmann equation at a constant relaxation time, on r²SCAN's bands with spin–orbit coupling", "program": "The DFT code and BoltzTraP2 26.3.1", "known_error": "In our tests on 18 doped crystals with gaps under 1 eV in r²SCAN, it missed 76 measured coefficients by 24 μV/K in the median, and nine in ten by under 100. Our checks add no k-points between the lines that a note describes, so a value can occasionally be off by several times what they show, above all where many bands cross near an edge, as in a supercell."}, "notes": ["The undoped values hang on the gap, and the coefficient above all on the assumption that electrons and holes have the same relaxation time. At 300 K they hold only for a perfect crystal, since a real one's defects can outnumber so few carriers.", "Each mass is that of one parabolic band with as many holes and the same conductivity or Seebeck coefficient. Those are of the holes alone, and count the undoped crystal's own among them.", "The values without an axis are for grains of all orientations side by side.", "While one sign of carrier conducts, the coefficient depends on how the relaxation time changes with energy, and not on its length. The second set of values has scattering in proportion to the density of states, which in doped crystals missed measurements by more, nearly always falling short, and sometimes had the wrong sign.", "Doping only moves the Fermi level in the static crystal's bands, which is crude at 10²¹ per cm³. Phonon drag and polarons are left out, and whether the crystal can be so doped or so heated isn't calculated.", "The remaining notes are on the crystal's structure and ground state.", "r²SCAN puts Cu's and Ag's filled d levels too high, so such a compound's gap is typically 1 to 2 eV too narrow, and can close.", "With spin–orbit coupling a gap in r²SCAN is usually too narrow, so it needn't be nearer the real one than the gap without."], "caution": "Some of these results are doubtful; see the notes after them.", "structure": {"cell": {"a": 5.067, "c": 10.548}, "sites": [["Ag", "2a", 0, 0, 0], ["Pd", "2a", 0, 0, 0.3348], ["Au", "2a", 0, 0, 0.6713], ["F", "4c", 0.1831, 0.1831, 0.475], ["F", "4c", 0.1873, 0.1873, 0.1959], ["F", "4c", 0.2267, 0.2267, 0.8346]], "relaxed_in": "r²SCAN", "starting_structure": "a calculated one from the Alexandria database"}, "values": {"net_doping_per_cm3": [1e+18, 1e+19, 1e+20, 1e+21], "seebeck_coefficient_microvolt_per_K": {"300 K": [763, 580, 382, 182], "600 K": [-340, -220, 361, 231], "900 K": [-266, -260, -155, 223]}, "seebeck_coefficient_with_scattering_by_density_of_states_microvolt_per_K": {"300 K": [557, 563, 368, 174], "600 K": [-429, -441, 31, 238], "900 K": [-303, -306, -318, 90]}, "seebeck_coefficient_by_axis_microvolt_per_K": {"a": {"300 K": [756, 573, 375, 175], "600 K": [-362, -254, 345, 224], "900 K": [-282, -278, -188, 212]}, "c": {"300 K": [827, 637, 439, 238], "600 K": [null, null, 454, 265], "900 K": [null, null, 324, 276]}}, "conductivity_over_relaxation_time_1e18_per_ohm_m_s": {"300 K": [0.0035, 0.035, 0.34, 3.2], "600 K": [0.17, 0.13, 0.25, 2.2], "900 K": [1.2, 1.1, 0.85, 1.9]}, "conductivity_over_relaxation_time_by_axis_1e18_per_ohm_m_s": {"a": {"300 K": [0.0047, 0.047, 0.46, 4.2], "600 K": [0.25, 0.19, 0.32, 2.8], "900 K": [1.7, 1.7, 1.2, 2.3]}, "c": {"300 K": [0.0011, 0.011, 0.11, 1.1], "600 K": [0.022, 0.024, 0.11, 1.1], "900 K": [0.12, 0.12, 0.16, 0.96]}}, "undoped_seebeck_coefficient_microvolt_per_K": {"300 K": -542, "600 K": -349, "900 K": -267}, "undoped_seebeck_coefficient_with_scattering_by_density_of_states_microvolt_per_K": {"300 K": -772, "600 K": -427, "900 K": -303}, "undoped_seebeck_coefficient_by_axis_microvolt_per_K": {"a": {"300 K": -560, "600 K": -369, "900 K": -283}, "c": {"300 K": null, "600 K": null, "900 K": null}}, "undoped_conductivity_over_relaxation_time_1e18_per_ohm_m_s": {"300 K": 0.00083, "600 K": 0.18, "900 K": 1.2}, "undoped_conductivity_over_relaxation_time_by_axis_1e18_per_ohm_m_s": {"a": {"300 K": 0.0012, "600 K": 0.26, "900 K": 1.7}, "c": {"300 K": 0.00017, "600 K": 0.022, "900 K": 0.12}}, "undoped_carriers_of_each_sign_per_cm3": {"300 K": 4.1e+16, "600 K": 1e+19, "900 K": 7.8e+19}, "fermi_level_below_the_valence_band_top_eV": {"300 K": [-0.19, -0.13, -0.07, 0.0], "600 K": [-0.3, -0.27, -0.18, -0.05], "900 K": [-0.32, -0.32, -0.27, -0.11]}, "conductivity_mass_in_electron_masses": {"300 K": [8.1, 8.1, 8.2, 8.9], "600 K": [12, 12, 12, 13], "900 K": [15, 15, 15, 16]}, "seebeck_mass_in_electron_masses": {"300 K": [9.1, 9.1, 9.0, 8.2], "600 K": [6.6, 6.6, 6.6, 6.3], "900 K": [5.4, 5.4, 5.4, 5.2]}, "highest_power_factor_over_relaxation_time_1e10_W_per_m_K2_s": {"300 K": 10, "600 K": 12, "900 K": 9.3}, "doping_at_that_power_factor_per_cm3": {"300 K": 9e+20, "600 K": 1e+21, "900 K": 1e+21}, "seebeck_coefficient_at_that_power_factor_microvolt_per_K": {"300 K": 189, "600 K": 231, "900 K": 223}, "gap_of_these_bands_eV": 0.46}, "ground_state": {"method": "r²SCAN", "program": "dft", "energy_above_hull_meV_per_atom": 100, "magnetic_order": "none"}, "notes_on_the_results": {"notes": ["The undoped crystal's own electrons and holes change the coefficient by 10 μV/K or more up to 10¹⁸ per cm³ at 300 K, up to 10²⁰ at 600 K and up to 10²¹ at 900 K, and the second set's often at heavier doping and lower temperature too. Those values, of which some even have their sign reversed, hang on the gap, and on giving electrons and holes the same relaxation time. r²SCAN usually makes a gap too narrow.", "The holes are so heavy that they may hop rather than move in bands, which the calculation assumes.", "The bands have a gap of 0.46 eV, against a gap of 0.57 eV without spin–orbit coupling.", "Within 0.3 eV of their top, the valence bands have maxima at a point near k = (0.29, 0.24, 0.06) (4 valleys, in one spin–orbit branch), at a point near k = (0.28, 0.28, 0) (4 valleys, in one spin–orbit branch, 0.01 eV lower), at a point near k = (0.5, 0.33, 0) (4 valleys, in one spin–orbit branch, 0.03 eV lower), at a point near k = (0.4, 0.4, 0) (4 valleys, in one spin–orbit branch, 0.06 eV lower) and further off at other points. Here k is in the reciprocal axes of the conventional cell. Valleys with a barrier of under 15 meV between them count as one. Where the coupling parts the spins, a valley that is named for a point may lie beside it. Where two bands cross, the interpolation can make the crossing look like a valley.", "The sums count the calculated bands' states within 1.2 eV of the band edges, with BoltzTraP2's limit on the Fermi function's argument (fd._FD_XMAX) set to 60. For the second set, our script finds the mean squared velocity at each energy in bins of 0.005 meV, on up to eight randomly shifted k-meshes.", "BoltzTraP2 interpolated the bands from 423 k-points that symmetry leaves distinct, and misses further points near the edges by about 1 meV. The crystal's lattice planes lie up to 10.5 Å apart, so each k-point near a band edge was put on a line of 16 across the zone, at right angles to those planes. As a check, the sums were repeated with lines of half as many, and with a Fourier series that is smoother from one line to the next, each time with other random shifts. That changes the given tables of Seebeck coefficients and conductivities by 5% or less, with a coefficient's size taken as at least 86 μV/K and at most 500. Any that it changes by over 5%, or doesn't give, is null, as is an axis's coefficient wherever its conductivity is. So is any mass or power factor that rests on one, or itself changes by over 10%, or whose best doping isn't settled.", "The highest power factor is sought among the dopings of 10¹⁷ to 10²¹ per cm³ that give the coefficient the carriers' own sign, and leave the Fermi level within 0.5 eV of the gap. At 600 and 900 K it is still rising at one of those limits."]}, "run_times": {"this_property": ["r²SCAN+SOC single point with band energies, 3 runs (18 atoms, 64 k-points): from 35 s (bands at 15 k-points) to 3.8 min (bands at 95 k-points) on 16 vCPUs (Intel Xeon), summing to 5.0 min.", "r²SCAN+SOC single point with band energies, 2 runs (18 atoms, 64 k-points): 2.6 min (bands at 164 k-points) and 3.4 min (bands at 165 k-points) on 16 vCPUs (Intel Xeon).", "BoltzTraP2, band interpolation and Boltzmann transport, 3 runs (18 atoms, 28 bands): from 32 s (232 irreducible k-points) to 40 s (423 irreducible k-points) on 4 vCPUs (AMD EPYC), summing to 1.8 min.", "BoltzTraP2, band interpolation and search for valleys (18 atoms, 28 bands, 100 irreducible k-points): 3 s on 4 vCPUs (AMD EPYC).", "Together these used 3.1 vCPU-hours."]}}